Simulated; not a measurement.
{"material": "amorphous SiO₂/largely crystalline HfO₂ with an oxide layer of 75% Al and 25% Ti", "family": "dipole layers between amorphous silica and largely crystalline hafnia", "design": {"dopant": "Al", "codopant": "Ti", "share": 25}, "added_cations_1e14_per_cm2": {"Al": 5.44, "Ti": 1.81}, "method": "Learned potentials made this structure. NEP89 quenched the two films, and PET-MAD relaxed them, and then, with every mass set to 25 u, melted the middle of the stack at 5000 K, held it at 3200 K for 4.5 ps, cooled it to 1400 K in 9 ps and then to 100 K, and relaxed it. r²SCAN at 500 eV (PAW, Γ point, dipole correction) then relaxed it for up to 12 steps, towards 0.12 eV/Å. Atoms tagged 0 stayed where the potentials put them, and those tagged 2 moved as one body. The undoped stacks' and crystalline oxides' values were calculated beforehand in the DFT code, with the same PAW files. A threshold shift is the vacuum step of a blank, which is the same stack with a layer of HfO₂, less this stack's.", "check_against_measurements": "This method missed its check: for six elements, differences between mean shifts were 0.32 V off, where 0.25 was allowed and predicting no change gives 0.44. That supports a large change's direction, and not its size. The other quantities are unchecked. Measured with Al alone, in other stacks: +40 mV for each 10¹⁴/cm² (Suarez-Segovia et al., IEEE Electron Device Letters), and +0.12 V for 0.56 nm of its oxide (Zheng et al., IEEE Transactions on Electron Devices, 2022). Measured with Ti alone, in other stacks: about +0.25 V for 1 nm of its oxide (Maeng et al., Applied Physics Letters 96, 082905, 2010).", "limits": "There is no silicon channel, gate metal or fixed charge, and the layer was put at the interface by hand. The potentials have no explicit long-range electrostatics. PET-MAD's energies favour large dipoles more than r²SCAN's do, so it probably exaggerates differences between layers. The slab's free faces can set its gap. The melt's height is fixed by an assumed volume for each oxide, which the added thickness mostly repeats.", "note": "This is one small glass. Its step scatters from glass to glass by 0.6 to 1.2 V, depending on the layer, so only the mean of many is a prediction. A state's shares are as the DFT code divides it among the atoms, and another division would give other shares.", "zero_of_the_shifts": "The blank only adds HfO₂ to HfO₂, which should shift nothing, yet its vacuum step lies 0.26 ± 0.05 V from that of the stack with no layer, for an unknown cause. So the zero of these shifts is unsure by about that much, and those from the blank were mostly more negative than the measured ones.", "threshold_shift_of_all_cells_V": {"mean": 0.167, "standard_error": 0.069, "cells": 128, "mean_from_the_stack_with_no_layer": 0.431}, "r2SCAN": {"vacuum_step_hafnia_less_silica_eV": -1.671, "slab_gap_eV": 2.884, "highest_filled_state_shares": {"Si": 0.02, "O": 0.94, "Hf": 0.03, "Al": 0.01, "Ti": 0.0}, "lowest_empty_state_shares": {"Si": 0.0, "O": 0.18, "Hf": 0.01, "Al": 0.02, "Ti": 0.79}, "threshold_shift_V": 0.128, "largest_force_left_eV_per_angstrom": 0.107, "dopants": {"Al": {"effective_coordination_number": 4.24, "oxygen_bond_angstrom": 1.797, "share_of_its_oxygens_on_Si": 0.5, "share_of_its_oxygens_on_Hf": 0.45}, "Ti": {"effective_coordination_number": 4.2, "oxygen_bond_angstrom": 1.88, "share_of_its_oxygens_on_Si": 0.4, "share_of_its_oxygens_on_Hf": 0.4}}, "Si_O_Si_bridges": 38, "oxygens_on_one_Si": 20, "O_O_bonds": 0}, "structure_from_the_learned_potentials": {"cell_angstrom": [10.5, 10.5, 28.0], "elements": "Si O Si Si Si O O O O Si O O Si O O O O O Si O O Si O O Si Si O Si O Si O O O O Si O O Si O Si O O O Si Si O Si Si Si O Si O O O Si O O O O O O O O Si O O O O O Si O O Hf O Hf O O O O O O Hf O O O Hf Hf O Hf O O Hf Hf Hf O O Hf O Hf O O Hf Hf Hf O Hf O O O Hf O O Hf Hf Hf O O O O O O Hf O O Hf O O O O O O O O O O Hf O O Hf Hf O O O O Al O O O O O O O Al O Ti O O Al Ti Al Al O Al O O", "tags": "000010011100010000011100110110011101101110000110110000111001101111001000221212122212212122222111211121122122221122122121122111222221111112111111111111111111111111111", "positions_angstrom": [[8.664, 9.329, 6.028], [10.185, 8.838, 5.967], [7.684, 6.596, 5.881], [7.259, 2.282, 8.306], [8.095, 9.035, 11.363], [2.057, 10.131, 5.949], [5.978, 1.662, 7.513], [6.132, 5.677, 12.841], [4.666, 7.562, 11.729], [2.775, 2.336, 8.942], [9.453, 3.037, 5.034], [3.985, 9.291, 7.424], [4.941, 5.082, 6.054], [8.7, 0.06, 11.417], [10.035, 4.465, 7.283], [1.264, 8.725, 8.012], [8.048, 9.364, 7.548], [1.68, 3.224, 8.08], [7.469, 8.053, 8.347], [4.106, 10.198, 12.18], [3.259, 7.633, 9.271], [9.148, 4.559, 15.38], [6.226, 5.941, 5.538], [8.746, 0.332, 5.417], [5.233, 4.387, 9.012], [4.794, 5.972, 11.816], [8.416, 2.32, 7.191], [8.407, 1.608, 10.988], [4.11, 3.253, 9.132], [5.539, 1.998, 5.967], [4.389, 0.881, 5.696], [2.306, 8.956, 14.704], [1.905, 9.574, 10.474], [7.658, 1.397, 9.573], [3.386, 0.126, 6.738], [2.427, 1.803, 10.422], [0.494, 4.72, 9.767], [2.026, 5.938, 5.901], [1.929, 0.762, 12.989], [5.079, 9.13, 11.522], [6.737, 3.738, 8.874], [6.88, 1.986, 5.044], [7.811, 8.13, 5.279], [4.512, 8.522, 8.725], [0.859, 4.606, 8.197], [9.769, 2.486, 10.693], [10.396, 3.929, 11.025], [1.22, 8.806, 6.391], [9.827, 0.704, 14.923], [5.21, 5.274, 10.401], [9.922, 4.499, 5.654], [8.8, 5.603, 5.258], [1.813, 5.718, 7.502], [5.887, 7.891, 8.206], [2.3, 0.057, 14.494], [8.781, 1.12, 16.086], [3.598, 10.171, 17.364], [4.932, 5.23, 7.657], [3.539, 5.602, 5.435], [0.694, 7.306, 10.273], [6.152, 3.327, 17.432], [0.9, 5.006, 5.138], [5.03, 9.479, 9.932], [1.742, 8.303, 9.522], [7.955, 8.289, 9.894], [6.629, 9.156, 12.053], [4.967, 3.49, 5.743], [1.839, 7.519, 5.648], [0.226, 4.732, 15.27], [8.409, 1.913, 5.62], [7.998, 6.759, 7.495], [3.024, 1.074, 7.981], [6.283, 5.226, 21.44], [7.394, 3.476, 21.15], [4.854, 10.46, 18.88], [10.116, 10.474, 20.952], [3.402, 0.968, 15.219], [7.725, 1.727, 22.964], [3.623, 1.72, 18.8], [4.916, 1.724, 22.916], [10.115, 3.469, 20.948], [3.618, 10.474, 22.539], [0.615, 6.597, 13.205], [2.146, 10.473, 21.147], [7.396, 10.479, 21.151], [9.643, 7.692, 14.779], [1.031, 1.724, 21.429], [0.935, 3.023, 17.094], [1.033, 8.724, 21.432], [2.474, 8.725, 22.962], [2.474, 1.726, 22.955], [8.87, 3.474, 22.537], [1.033, 5.222, 21.43], [10.3, 3.368, 18.666], [3.34, 3.468, 16.914], [0.831, 1.81, 19.39], [6.284, 8.728, 21.438], [2.851, 7.581, 17.267], [7.167, 8.521, 17.56], [9.027, 7.989, 12.224], [4.867, 10.477, 20.956], [4.307, 6.985, 18.899], [10.183, 0.093, 18.881], [8.87, 10.476, 22.539], [7.727, 5.225, 22.966], [2.576, 1.463, 17.001], [10.168, 1.725, 22.908], [4.917, 5.225, 22.915], [2.145, 6.974, 21.148], [6.28, 1.727, 21.439], [4.73, 7.494, 14.802], [3.412, 5.416, 12.476], [3.619, 6.973, 22.54], [3.616, 3.474, 22.539], [7.306, 1.671, 17.481], [10.113, 6.973, 20.948], [4.917, 8.724, 22.912], [3.39, 5.247, 18.976], [2.474, 5.224, 22.961], [6.378, 10.407, 17.285], [9.934, 1.726, 13.663], [8.873, 6.974, 22.54], [7.727, 8.73, 22.966], [8.75, 4.343, 16.981], [4.441, 3.577, 18.729], [0.33, 5.293, 19.055], [4.866, 6.974, 20.955], [10.168, 5.222, 22.905], [4.866, 3.474, 20.957], [2.146, 3.476, 21.144], [10.169, 8.719, 22.908], [8.898, 9.166, 18.328], [6.093, 8.741, 19.296], [3.504, 8.788, 19.426], [8.908, 1.804, 18.664], [7.757, 4.372, 12.849], [5.951, 5.164, 19.28], [7.395, 6.978, 21.156], [6.89, 5.276, 17.52], [10.089, 7.114, 18.562], [0.934, 3.743, 12.259], [10.344, 7.36, 16.562], [6.245, 5.262, 15.593], [6.199, 1.552, 19.288], [1.896, 4.176, 16.02], [2.5, 5.832, 15.178], [0.985, 0.789, 15.305], [0.822, 8.637, 19.249], [7.616, 7.924, 15.541], [8.158, 6.711, 18.264], [8.274, 3.499, 14.506], [7.551, 2.649, 11.925], [10.27, 6.867, 11.656], [9.651, 9.628, 14.554], [1.916, 5.198, 13.525], [2.105, 3.428, 14.361], [1.194, 10.442, 17.646], [1.064, 2.322, 13.417], [6.304, 6.749, 14.706], [2.658, 0.332, 11.365], [3.096, 7.549, 15.513], [9.32, 5.094, 11.623], [2.329, 9.08, 18.107], [5.701, 7.019, 17.39], [8.58, 5.87, 14.402]]}, "structure_after_r2SCAN": {"cell_angstrom": [10.5, 10.5, 28.0], "elements": "Si O Si Si Si O O O O Si O O Si O O O O O Si O O Si O O Si Si O Si O Si O O O O Si O O Si O Si O O O Si Si O Si Si Si O Si O O O Si O O O O O O O O Si O O O O O Si O O Hf O Hf O O O O O O Hf O O O Hf Hf O Hf O O Hf Hf Hf O O Hf O Hf O O Hf Hf Hf O Hf O O O Hf O O Hf Hf Hf O O O O O O Hf O O Hf O O O O O O O O O O Hf O O Hf Hf O O O O Al O O O O O O O Al O Ti O O Al Ti Al Al O Al O O", "tags": "000010011100010000011100110110011101101110000110110000111001101111001000221212122212212122222111211121122122221122122121122111222221111112111111111111111111111111111", "positions_angstrom": [[8.664, 9.329, 6.028], [10.185, 8.838, 5.967], [7.684, 6.596, 5.881], [7.259, 2.282, 8.306], [8.121, 9.037, 11.333], [2.057, 10.131, 5.949], [5.978, 1.662, 7.513], [6.184, 5.803, 12.711], [4.66, 7.616, 11.607], [2.807, 2.363, 8.909], [9.453, 3.037, 5.034], [3.985, 9.291, 7.424], [4.941, 5.082, 6.054], [8.712, 0.062, 11.388], [10.035, 4.465, 7.283], [1.264, 8.725, 8.012], [8.048, 9.364, 7.548], [1.68, 3.224, 8.08], [7.469, 8.053, 8.347], [4.163, 10.234, 12.144], [3.277, 7.596, 9.234], [9.471, 4.469, 15.154], [6.226, 5.941, 5.538], [8.746, 0.332, 5.417], [5.273, 4.388, 8.981], [4.876, 6.04, 11.693], [8.416, 2.32, 7.191], [8.384, 1.618, 10.988], [4.148, 3.258, 9.119], [5.539, 1.998, 5.967], [4.389, 0.881, 5.696], [2.367, 8.936, 14.425], [1.981, 9.544, 10.415], [7.591, 1.397, 9.595], [3.386, 0.126, 6.738], [2.46, 1.832, 10.38], [0.439, 4.751, 9.744], [2.026, 5.938, 5.901], [1.99, 0.735, 12.754], [5.121, 9.162, 11.476], [6.776, 3.754, 8.835], [6.88, 1.986, 5.044], [7.811, 8.13, 5.279], [4.512, 8.522, 8.725], [0.859, 4.606, 8.197], [9.722, 2.491, 10.589], [10.314, 3.927, 10.967], [1.22, 8.806, 6.391], [10.061, 0.664, 14.637], [5.301, 5.339, 10.302], [9.922, 4.499, 5.654], [8.8, 5.603, 5.258], [1.813, 5.718, 7.502], [5.887, 7.891, 8.206], [2.47, 0.03, 14.19], [9.103, 1.0, 15.887], [3.864, 10.123, 17.001], [4.932, 5.23, 7.657], [3.539, 5.602, 5.435], [0.677, 7.303, 10.179], [6.458, 3.316, 17.047], [0.9, 5.006, 5.138], [5.027, 9.534, 9.891], [1.768, 8.273, 9.484], [7.969, 8.273, 9.884], [6.659, 9.156, 12.023], [4.967, 3.49, 5.743], [1.839, 7.519, 5.648], [0.528, 4.566, 14.924], [8.409, 1.913, 5.62], [7.998, 6.759, 7.495], [3.024, 1.074, 7.981], [6.564, 5.212, 21.025], [7.676, 3.462, 20.735], [5.131, 10.423, 18.475], [10.397, 10.46, 20.537], [3.618, 0.907, 14.878], [8.006, 1.713, 22.549], [3.926, 1.688, 18.427], [5.198, 1.709, 22.501], [10.396, 3.455, 20.533], [3.9, 10.459, 22.124], [0.689, 6.591, 12.993], [2.428, 10.458, 20.732], [7.677, 10.464, 20.736], [9.854, 7.671, 14.428], [1.312, 1.709, 21.014], [1.267, 3.019, 16.78], [1.314, 8.709, 21.017], [2.756, 8.71, 22.547], [2.755, 1.712, 22.54], [9.152, 3.459, 22.122], [1.314, 5.208, 21.015], [10.584, 3.375, 18.31], [3.673, 3.415, 16.534], [1.12, 1.776, 18.985], [6.565, 8.713, 21.023], [3.083, 7.549, 16.952], [7.485, 8.521, 17.165], [9.054, 7.955, 12.159], [5.148, 10.462, 20.541], [4.615, 6.977, 18.469], [10.436, 0.109, 18.467], [9.151, 10.462, 22.124], [8.008, 5.21, 22.551], [2.84, 1.432, 16.664], [10.45, 1.71, 22.494], [5.198, 5.211, 22.5], [2.426, 6.959, 20.733], [6.562, 1.712, 21.024], [4.764, 7.581, 14.503], [3.471, 5.426, 12.245], [3.9, 6.958, 22.125], [3.898, 3.459, 22.124], [7.589, 1.662, 17.137], [10.395, 6.958, 20.533], [5.198, 8.709, 22.497], [3.717, 5.234, 18.566], [2.755, 5.209, 22.546], [6.66, 10.392, 16.922], [10.073, 1.709, 13.404], [9.154, 6.96, 22.125], [8.008, 8.716, 22.551], [9.124, 4.318, 16.778], [4.75, 3.545, 18.329], [0.643, 5.29, 18.703], [5.147, 6.96, 20.54], [10.45, 5.207, 22.49], [5.147, 3.46, 20.542], [2.427, 3.461, 20.729], [10.45, 8.705, 22.493], [9.184, 9.128, 17.979], [6.344, 8.64, 18.85], [3.795, 8.76, 19.063], [9.169, 1.817, 18.348], [7.713, 4.373, 12.958], [6.246, 5.204, 18.835], [7.676, 6.963, 20.74], [7.201, 5.24, 17.092], [10.366, 7.092, 18.192], [0.94, 3.756, 12.122], [10.611, 7.306, 16.197], [6.52, 5.152, 15.141], [6.473, 1.551, 18.899], [2.23, 4.128, 15.691], [2.668, 5.796, 14.909], [1.2, 0.845, 15.016], [1.099, 8.62, 18.865], [7.813, 7.966, 15.15], [8.428, 6.697, 17.849], [8.48, 3.386, 14.466], [7.567, 2.671, 11.952], [10.225, 6.788, 11.5], [9.909, 9.61, 14.247], [1.996, 5.146, 13.265], [2.401, 3.384, 14.024], [1.47, 10.404, 17.272], [1.214, 2.307, 13.212], [6.33, 6.853, 14.599], [2.76, 0.329, 11.207], [3.148, 7.527, 15.198], [9.246, 5.068, 11.586], [2.589, 9.059, 17.776], [6.001, 6.987, 16.808], [8.877, 5.767, 14.266]]}, "run_times": ["melt and quench of 2 cells with the learned potential PET-MAD, 64 runs (165 atoms): 2,324 to 6,083 s each on 4 vCPUs (AMD EPYC, Intel Xeon).", "r²SCAN relaxation, 128 runs (165 atoms): 109 to 715 s each on 16 vCPUs (AMD EPYC, Intel Xeon).", "HSE06 single point, 4 runs (165 atoms): 461 to 932 s each on 16 vCPUs (AMD EPYC, Intel Xeon)."]}